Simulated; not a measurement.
{"formula": "KPd2F5", "space_group": "Pnma", "property": "Bader charges", "method": {"name": "r²SCAN, with Bader's analysis of the density", "program": "our DFT code", "known_error": "In our tests on over 100 crystals, our DFT code's and VASP's mean charges of an element differed by 0.01 e in the median, and by about 0.3 e at most, in perchlorates, where our DFT code's match a calculation with all the electrons."}, "notes": ["Sites are numbered by element in the order of the structure's list, and are given only where an element's atoms differ by 0.05 e or more.", "A Bader charge is not an oxidation state: in a salt it's usually smaller, and in an alloy it also counts how the atoms share the space.", "Our own script averages the atoms' charges, and gives any maximum of the density on a bond between two like atoms of a non-metal or metalloid to those atoms.", "The remaining notes are on the crystal's structure and ground state.", "r²SCAN can choose the wrong magnetic order, or give one to a crystal that really has none."], "caution": "The crystal's structure or ground state is in some doubt; see the notes after the results.", "structure": {"cell": {"a": 6.122, "b": 7.465, "c": 10.635}, "sites": [["K", "4c", 0.0146, 0.25, 0.3684], ["Pd", "4a", 0, 0, 0], ["Pd", "4c", 0.194, 0.25, 0.7145], ["F", "4c", 0.0464, 0.25, 0.099], ["F", "8d", 0.1838, 0.0674, 0.5808], ["F", "8d", 0.2101, 0.0562, 0.8405]], "relaxed_in": "r²SCAN", "starting_structure": "a calculated one from the Materials Project"}, "values": {"mean_charges_e": {"K": 0.92, "Pd": 1.2, "F": -0.67}, "charges_of_unlike_sites_e": {"Pd1": 1.3, "Pd2": 1.1, "F1": -0.72, "F2": -0.65, "F3": -0.66}, "mean_basin_volumes_Å3": {"K": 20.2, "Pd": 15.6, "F": 14.0}}, "ground_state": {"method": "r²SCAN", "program": "our DFT code", "energy_above_hull_meV_per_atom": 8, "magnetic_order": "antiferromagnetic"}, "notes_on_the_results": {"notes": ["The remaining notes are on the crystal's structure and ground state.", "Without a U, the gap in r²SCAN of a compound with moments on an open d shell can be several times too narrow."]}, "run_times": {"this_property": ["Our DFT code, r²SCAN single point with Bader charges (32 atoms, 90 k-points, spin-polarised): 67 s on 16 vCPUs (AMD EPYC)."]}}